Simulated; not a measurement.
{"formula": "MgPd2Bi", "space_group": "P4/mmm", "property": "relaxed structure and formation energy", "method": {"name": "r²SCAN", "program": "dft", "known_error": "On compounds other than oxides and halides in our tests, it missed measured formation enthalpies by 0.06 eV per atom and volumes by 1.6% on average. Its competing phases and elements may have used any of our builds. Put on one zero, their energies agreed within 0.13 meV per atom in nine of ten, but about one magnetic run in fifty ended in another state."}, "notes": ["A learned potential took the relaxation's first steps, and DFT finished it. No distortion of lower symmetry was looked for, except any that an order of spins or orbitals brings, so the crystal may be unstable against one.", "The values with spin–orbit coupling rest on a further run, with no atom moved. All the others leave it out. In our tests on four compounds of Pb, formation energies lay 0.12 eV per atom below measured enthalpies on average without the coupling, and 0.03 below with it.", "The hull is built from a list of measured and predicted phases of these elements, in the same method. Most of those were relaxed by a learned potential and then loosely by DFT, which in a few left the potential's cell as it was.", "In our tests the cohesive energies of 22 transition metals missed by 0.4 eV per atom on average, and a compound carries its elements' errors in proportion.", "Without spin–orbit coupling, which lowers free atoms of Tl, Pb, Bi and Po, the cohesive energy is too high.", "The states at the Fermi level are averaged over about 0.1 eV.", "The formation energy is relative to hcp Mg, fcc Pd (ferromagnetic in r²SCAN, unlike the real metal; the moments lower that metal by about 10 meV per Pd atom) and rhombohedral Bi."], "structure": {"cell": {"a": 3.328, "c": 6.666}, "sites": [["Mg", "1a", 0, 0, 0], ["Pd", "2h", 0.5, 0.5, 0.2198], ["Bi", "1b", 0, 0, 0.5]], "relaxed_in": "r²SCAN", "before_relaxation": {"source": "a calculated one from the Alexandria database", "space_group": "P4/mmm", "cell": {"a": 3.33, "c": 6.818}, "sites": [["Mg", "1a", 0, 0, 0], ["Pd", "2h", 0.5, 0.5, 0.2184], ["Bi", "1b", 0, 0, 0.5]]}}, "values": {"formation_energy_eV_per_atom": -0.427, "energy_above_hull_meV_per_atom": 81, "cohesive_energy_eV_per_atom": 3.48, "band_gap_eV": 0.0, "states_at_fermi_level_per_eV_per_atom": 0.36, "unenhanced_sommerfeld_coefficient_mJ_per_K2_per_mol_of_atoms": 0.84, "density_g_per_cm3": 10.04, "volume_Å3_per_atom": 18.45, "magnetic_order": "none", "formation_energy_with_spin_orbit_eV_per_atom": -0.387, "band_gap_with_spin_orbit_eV": 0.0, "states_at_fermi_level_with_spin_orbit_per_eV_per_atom": 0.38, "dimensions_of_bonding": 3, "is_polar": false, "nearest_neighbours_Å": {"Mg–Pd": 2.77, "Pd–Bi": 3.0}, "neighbours": {"Mg": "8 Pd at 2.77 Å, 4 Mg at 3.33 Å and 2 Bi at 3.33 Å", "Pd": "4 Mg at 2.77 Å, 5 Pd (1 at 2.93 and 4 at 3.33 Å) and 4 Bi at 3.00 Å", "Bi": "8 Pd at 3.00 Å, 4 Bi at 3.33 Å and 2 Mg at 3.33 Å"}, "lowest_mixture_of_other_formulas": [{"formula": "PdBi", "space_group": "P6_3/mmc", "share_of_atoms": 0.5, "formation_energy_eV_per_atom": -0.298, "structure_is_from": "the Materials Project"}, {"formula": "MgPd", "space_group": "Pm-3m", "share_of_atoms": 0.5, "formation_energy_eV_per_atom": -0.717, "structure_is_from": "the Materials Project"}], "energy_above_that_mixture_meV_per_atom": 81}, "notes_on_the_results": {"notes": ["Another structure of this formula, one built by analogy in space group Fm-3m, lies 24 meV per atom below the crystal. That structure has a formation energy of −0.450 eV per atom and 18.3 Å³ per atom, and is listed with 4 atoms in its primitive cell. On its own mesh of k-points, that structure's gap is zero in r²SCAN.", "No lower state came from starting with parallel spins."]}, "run_times": {"relaxation_and_ground_state": ["The learned potential PET-MAD, first guess at the structure, which DFT may not use (4 atoms): 11 s on 4 vCPUs (AMD EPYC).", "r²SCAN single point, 4 runs (4 atoms): from 5 s (432 k-points, light settings) to 7 s (432 k-points, spin-polarised, light settings) on 4 vCPUs (Intel Xeon), summing to 25 s.", "r²SCAN relaxation (4 atoms, 486 k-points, 5 steps): 10 s on 4 vCPUs (Intel Xeon).", "r²SCAN relaxation (4 atoms, 2,744 k-points, 5 steps): 8 s on 16 vCPUs (AMD EPYC).", "r²SCAN single point with band energies (4 atoms, 576 k-points, bands at 269 k-points): 17 s on 4 vCPUs (Intel Xeon).", "r²SCAN single point with density of states (4 atoms, 1,728 k-points): 15 s on 4 vCPUs (Intel Xeon).", "r²SCAN+SOC single point with density of states (4 atoms, 1,728 k-points): 33 s on 16 vCPUs (Intel Xeon).", "Together these used 16 vCPU-minutes."]}}